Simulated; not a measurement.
{"formula": "Sr2NiMoO6", "space_group": "I4/m", "property": "vacancy", "of": {"defect": "Sr vacancy", "charge": 0}, "method": {"name": "r²SCAN+U (U = 2.4 eV on Ni and 2.7 eV on Mo) supercell, relaxed in a fixed cell", "program": "dft", "known_error": ""}, "notes": ["It is in an antiferromagnetic supercell of 80 atoms that repeats every 11.1 Å.", "In the compound the chemical potential of Sr is at most its element's, and wherever it is lower, the vacancy costs less by as much.", "Only the neutral defect was calculated, though in a crystal with a gap a charged one may cost less.", "The remaining notes are on the crystal's structure and ground state.", "In our tests on oxides of divalent Mn or Ni, the gap in r²SCAN with a U was mostly too narrow, by up to 1.8 eV.", "r²SCAN+U can choose the wrong magnetic order, or give one to a crystal that really has none."], "structure": {"cell": {"a": 5.541, "c": 7.947}, "sites": [["Sr", "4d", 0, 0.5, 0.25], ["Ni", "2a", 0, 0, 0], ["Mo", "2b", 0, 0, 0.5], ["O", "4e", 0, 0, 0.2589], ["O", "8h", 0.2229, 0.2948, 0]], "relaxed_in": "r²SCAN+U (U = 2.4 eV on Ni and 2.7 eV on Mo)", "starting_structure": "a measured one from the Crystallography Open Database"}, "values": {"formation_energy_with_its_atom_put_in_its_element_eV": 8.89, "element_as": "fcc Sr (space group Fm-3m, ferromagnetic in r²SCAN, unlike the real metal; the moments lower that metal by about 8 meV per Sr atom)", "change_of_net_moment_muB": 0.0}, "ground_state": {"method": "r²SCAN+U", "program": "dft", "energy_above_hull_meV_per_atom": 0, "magnetic_order": "antiferromagnetic"}, "notes_on_the_results": {"notes": ["Relaxing moves the nearest atoms: 12 O by between 0.09 Å inwards and 0.20 Å outwards.", "The crystal's gap in r²SCAN+U is 2.58 eV, and the vacancy leaves 2.0 empty states in it, about 0.9 eV above the valence band.", "If Sr's charge in the crystal is +2, as was assumed, its vacancy leaves two holes. A U can hold them on single atoms, so relaxations were started with them on chosen atoms, and with none chosen. In the lowest, they go partly to 2 Ni at 6.5 Å from the empty site. The moment within those atoms' spheres is 1.1 μB, against 1.7 in the crystal. Of the four starts, two ended in that state. The start on 2 Ni at 3.4 Å ended with them partly on 2 Ni at 3.4 Å, 0.46 eV higher, and with a net moment of 2.0 μB in the cell against the lowest's 0.0. The start on 1 Ni at 3.4 Å and 1 Ni at 6.5 Å ended with them partly on 1 Ni at 6.5 Å, at about the same energy, and with a net moment of 2.0 μB in the cell against the lowest's 0.0. No start put a lone hole on a single anion. Other placements may be lower.", "One Sr lies 7.8 Å away, about as far as the supercell reaches, yet its bond to one O, which is 5.9 Å from the defect, goes from 3.00 to 2.88 Å. So the distortion may be that of the defect and its copies together, and a lone one's may differ. A learned potential (PET-OMat) gave DFT its first guess. It also pushed the atoms around this vacancy to look for other minima, and the lowest that it reached in that way led DFT to the same energy as another starting structure. Two further starting structures for DFT had a new bond between two of the vacancy's anions. Those gave no clearly lower form. Also relaxed: the same site from a starting structure with bonded anions, 0.74 eV higher (its largest move is O's 1.35 Å and its shortest new contact is O–O at 1.47 Å)."]}, "run_times": {"this_property": ["The learned potential PET-OMat, relaxations of a supercell with a vacancy (79 atoms, 1 defect position): 87 s on 16 vCPUs (AMD EPYC).", "r²SCAN+U relaxation in a fixed cell, 15 runs (2×2×2 k-mesh, spin-polarised): from 98 s (80 atoms, 6 steps) to 5.5 min (79 atoms, 13 steps) on 16 vCPUs (AMD EPYC), summing to 49 min.", "r²SCAN+U single point, 3 runs (spin-polarised): from 8 s (20 atoms, 32 k-points) to 1.7 min (79 atoms, 16 k-points) on 16 vCPUs (AMD EPYC), summing to 2.0 min.", "Together these used 14 vCPU-hours.", "Its runs, timed or not, include those on the perfect crystal, but not any shared ones behind its element's energy."]}}